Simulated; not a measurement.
{"material": "amorphous Fe₆₇B₂₈Hf₅", "nominal_atomic_percent": {"B": 28.0, "Fe": 67.0, "Hf": 5.0}, "how_its_cells_were_made": "The learned potential PET-OMat-S 1.0 cooled 4 melts of about 100 atoms (starting temperature 2500 K) at 68 to 70 K/ps, with its pressure corrected to DFT's, to 45% of their starting temperature, and then to 300 K in a few ps. VASP, in r²SCAN at one k-point, with collinear spin from a ferromagnetic start, then relaxed each glass's atoms and volume at 0 K. So fast a quench leaves more disorder than a real glass has, and the composition may really crystallise or unmix.", "cell": "Number 3 of 4. One cell's values scatter about the glass's.", "atoms_in_the_cell": {"B": 28, "Fe": 67, "Hf": 5}, "structure": {"method": "A learned potential's quench, relaxed in r²SCAN by VASP.", "cubic_cell_side_angstrom": 10.123, "positions_angstrom": {"B": [[6.04, 3.69, 0.64], [0.79, 1.48, 3.96], [3.56, 2.16, 9.31], [6.49, 2.03, 3.76], [0.47, 0.14, 9.06], [8.62, 8.68, 4.23], [6.49, 4.64, 7.93], [7.48, 6.08, 4.55], [1.87, 7.25, 9.19], [6.77, 1.7, 8.33], [2.05, 4.78, 6.7], [8.4, 5.39, 9.99], [5.96, 8.99, 3.34], [9.57, 0.97, 2.68], [7.64, 1.07, 9.86], [3.31, 6.95, 5.06], [8.21, 6.33, 6.14], [8.57, 5.38, 3.33], [7.71, 2.52, 4.99], [3.36, 0.11, 1.7], [3.5, 2.4, 5.41], [2.04, 4.14, 1.47], [8.69, 9.71, 5.67], [4.99, 4.62, 3.88], [0.9, 7.78, 7.78], [4.68, 6.79, 6.21], [8.09, 9.46, 7.29], [5.89, 7.98, 9.78]], "Fe": [[5.01, 0.73, 4.84], [3.93, 4.25, 0.3], [2.06, 5.15, 8.77], [1.3, 0.01, 2.24], [5.64, 1.64, 0.12], [1.57, 5.77, 4.83], [5.48, 3.08, 5.65], [1.67, 1.42, 7.96], [6.31, 5.46, 6.11], [9.24, 7.87, 6.8], [7.61, 3.15, 6.97], [5.28, 0.63, 2.46], [3.14, 3.19, 7.42], [3.08, 3.64, 3.38], [1.46, 6.08, 0.74], [9.55, 1.63, 5.64], [4.48, 5.31, 7.77], [5.29, 3.1, 2.46], [0.59, 8.58, 0.26], [9.38, 6.44, 1.68], [9.2, 2.87, 3.46], [5.31, 6.69, 4.17], [6.95, 9.67, 1.13], [2.2, 0.68, 5.71], [7.79, 4.53, 1.62], [2.72, 8.31, 1.08], [6.96, 4.11, 3.89], [1.1, 2.44, 2.15], [7.4, 7.55, 2.99], [2.12, 0.61, 0.06], [1.02, 7.64, 2.81], [7.29, 7.45, 8.14], [5.27, 7.89, 1.66], [9.47, 6.88, 4.42], [0.27, 9.82, 7.06], [8.73, 9.19, 9.37], [4.45, 9.58, 10.07], [7.74, 3.31, 9.48], [3.74, 4.89, 5.46], [8.33, 5.31, 7.89], [7.55, 2.05, 1.73], [6.2, 5.58, 9.74], [3.92, 6.74, 9.86], [9.65, 1.27, 0.47], [0.34, 5.92, 6.8], [1.45, 8.11, 5.68], [7.68, 0.34, 3.83], [2.96, 1.33, 3.56], [0.24, 9.66, 4.37], [4.84, 8.04, 8.01], [3.45, 2.1, 1.31], [9.84, 6.66, 9.2], [7.63, 7.32, 0.5], [3.86, 8.79, 6.06], [0.55, 4.82, 2.91], [8.83, 1.16, 8.15], [8.99, 4.45, 5.33], [5.33, 3.23, 8.64], [7.08, 0.96, 6.32], [2.75, 6.81, 7.16], [9.11, 9.06, 2.12], [2.46, 9.1, 8.36], [5.64, 5.47, 1.94], [6.57, 9.77, 8.61], [1.8, 3.07, 9.82], [9.97, 4.04, 0.6], [1.47, 3.21, 5.2]], "Hf": [[0.07, 3.48, 7.82], [3.23, 6.06, 2.62], [6.6, 8.41, 5.69], [4.53, 0.82, 7.46], [3.43, 8.87, 3.63]]}}, "density": {"method": "The volume that VASP's r²SCAN gave after the learned potential's quench.", "known_error": "Against 31 measured amorphous metals it was 3% high on average, and its root-mean-square error in a change was 9%.", "g_per_cm3": 7.9}}